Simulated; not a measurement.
{"formula": "Ag3Mn3VSe8", "space_group": "R-3m", "property": "magnetic ground state among collinear orders", "method": {"name": "r²SCAN", "program": "dft", "known_error": "On metals of V to Ni other than oxides and halides in our tests, it told rightly whether a magnet has a net moment or is an antiferromagnet in 82 of 96, made strong magnets' net moments 14% too large on average, and gave moments to 13 of 22 that have no magnetic order. Its competing phases and elements may have used any of our builds. Put on one zero, their energies agreed within 0.13 meV per atom in nine of ten, but about one magnetic run in fifty ended in another state."}, "notes": ["The moments are spins alone, and a site's is that within a sphere whose radius is about 0.4 of its atom's shortest bond.", "A label such as Se1 counts that element's sites, in the structure's order.", "The polarisation is averaged over about 0.1 eV.", "Without a U, r²SCAN can turn an insulating sulfide or selenide with moments into a metal, as r²SCAN did GaV₄S₈ in our tests, though most such metals had no gap in HSE06 either.", "r²SCAN can give a metal moments that are too large, or that the real one lacks, and can choose the wrong order."], "caution": "Some of these results are doubtful; see the notes after them.", "values": {"magnetic_order": "ferromagnetic", "kind_of_order_is_decided_in_this_method": true, "net_moment_μB_per_formula_unit": 13.0, "magnetisation_T": 0.48, "site_moments_μB": {"Ag": -0.06, "Mn": 3.94, "V": 1.76, "Se1": -0.14, "Se2": -0.14}, "spin_polarisation_at_fermi_level_percent": 99, "whole_band_gap_of_the_insulating_spin_eV": 1.19, "list_of_orders": [{"order": "parallel spins", "energy_meV_per_magnetic_atom": 0}, {"order": "spins opposed in none of the Mn–Mn pairs at 3.71 Å, none of the Mn–V pairs at 3.71 Å and half of the Mn–Mn pairs at 6.93 Å", "energy_meV_per_magnetic_atom": 15.6}, {"order": "spins opposed in none of the Mn–Mn pairs at 3.71 Å, none of the Mn–V pairs at 3.71 Å and all of the Mn–Mn pairs at 6.93 Å", "energy_meV_per_magnetic_atom": 27}, {"order": "Mn opposed to V (spins opposed in none of the Mn–Mn pairs at 3.71 Å, all of the Mn–V pairs at 3.71 Å and none of the Mn–Mn pairs at 6.93 Å)", "energy_meV_per_magnetic_atom": 50}]}, "structure": {"cell": {"a": 7.414, "c": 19.765}, "sites": [["Ag", "9d", 0.5, 0, 0.5], ["Mn", "9e", 0.5, 0, 0], ["V", "3a", 0, 0, 0], ["Se", "6c", 0, 0, 0.2586], ["Se", "18h", 0.1647, 0.8353, 0.0727]], "relaxed_in": "r²SCAN", "starting_structure": "a calculated one from the Alexandria database"}, "ground_state": {"method": "r²SCAN", "program": "dft", "energy_above_hull_meV_per_atom": 23}, "notes_on_the_results": {"notes": ["By their coarse meshes of k-points, the list's energies can be several meV off.", "This is the lowest state found from ten collinear starts. The list's distances and energies, per Mn or V atom, are from rougher runs with fewer k-points, on the structure relaxed from parallel spins. With the full k-points, and relaxed only where that promised a gain, the best other state of short period (spins opposed in none of the Mn–Mn pairs at 3.71 Å, none of Mn–V at 3.71 Å and all of Mn–Mn at 6.93 Å) lies 21 meV per Mn or V atom higher. An order that turns over less often, as with two layers up and two down, or unevenly, as with one spin in four, lies closer to parallel spins, at +7.4 meV per Mn or V atom with the full k-points, but isn't counted as the best other state. The list leaves out further states, from +39 up.", "The V ions lie on a symmetry axis and, by a rough count from the net moment, may have their d level partly filled, and no run started from a Jahn–Teller distortion that alternates from ion to ion. So r²SCAN could have missed a gap that needs such a distortion, or an order of the orbitals or charges.", "It is a half-metal, with its gap in the minority spin."]}}